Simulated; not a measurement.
{"formula": "YCd4O(BO3)3", "space_group": "Cm", "property": "an insulator's quasiparticle gap, as photoemission measures it", "method": {"name": "G₀W₀, starting from the crystal as relaxed in r²SCAN", "program": "dft", "settings": {"start": "HSE06"}, "as_run": ["G₀W₀ from HSE06, by the DFT code, on the structure that r²SCAN relaxed in the DFT code, with the screening's full dependence on frequency and without spin–orbit coupling or phonons."], "by_quantity": ["band gap, least direct gap: G₀W₀ from HSE06"], "in_general": "One step of many-body perturbation theory corrects a starting functional's band edges for screened exchange and correlation. Excitons, phonons and spin–orbit coupling, which usually lower absorption edges, are left out. Started from r²SCAN it averaged 0.1 eV above 24 simple solids' measured gaps, and started from HSE06 0.3, scattering by 0.2. From r²SCAN, shallow filled d levels left gaps too narrow, by 1.4 eV in CuCl and 0.5 in ZnO, probably partly because our basis is incomplete. The DFT code calculates the quasiparticle levels. Our own scripts extrapolate them in plane waves and k-points, interpolate the corrections onto the crystal's denser bands, and for heavy atoms may estimate spin–orbit coupling from its effect in r²SCAN."}, "notes": ["G₀W₀ from HSE06, by the DFT code, on the structure that r²SCAN relaxed in the DFT code, with the screening's full dependence on frequency and without spin–orbit coupling or phonons."], "structure": {"cell": {"a": 7.924, "b": 15.726, "c": 3.491, "beta": 99.99}, "sites": [["Y", "2a", 0.0006, 0, -0.0041], ["Cd", "4b", 0.1401, 0.3882, 0.3351], ["Cd", "4b", 0.2615, 0.184, 0.6337], ["B", "2a", 0.3693, 0, 0.7062], ["B", "4b", 0.4513, 0.3039, 0.0868], ["O", "2a", 0.195, 0, 0.5832], ["O", "2a", 0.8236, 0, 0.4231], ["O", "4b", 0.0879, 0.1417, 0.0681], ["O", "4b", 0.2901, 0.324, 0.8919], ["O", "4b", 0.4556, 0.0763, 0.7671], ["O", "4b", 0.476, 0.2323, 0.3129]], "relaxed_in": "r²SCAN", "starting_structure": "a measured one from the Crystallography Open Database"}, "values": {"band_gap_by_G₀W₀_from_HSE06_in_eV": 4.84, "least_direct_gap_by_G₀W₀_from_HSE06_in_eV": 5.0, "excess_of_the_least_direct_gap_over_the_band_gap_by_G₀W₀_from_HSE06_in_eV": 0.17}, "notes_on_the_results": {"notes": ["Band gap by G₀W₀: 4.84 eV, indirect, from the zone-boundary point k = (0, 1, 0) to Γ. The least direct gap is 5.00 eV, at Γ. Here k is in the reciprocal axes of the conventional cell.", "In HSE06, G₀W₀'s two edge states lie 3.75 eV apart. With bare exact exchange in place of HSE06's exchange and correlation they would lie 12.0 eV apart, so screening takes back 7.2 eV. The quasiparticles' weights Z are 0.80 at the top and 0.86 at the bottom.", "Convergence: 32 k-points, with the screening and the empty bands cut off at 100 eV, give an unconverged 4.35 eV. Extrapolating the mesh, from 16 and 32 points, changes that by −0.01 eV. Extrapolating the basis, by runs with harder PAW files and cutoffs of up to 260 eV on a coarser mesh, from r²SCAN, and by a remainder that is fitted to higher cutoffs in small cells, changes it by +0.50 eV. The numerical error is about ±0.08 eV, mostly from the basis."], "on_the_method": {"caveats": ["The numerical error is about ±0.08 eV, mostly from the basis."], "uncertainty_of_the_calculation": {"band gap": "0.08 eV"}}}, "run_times": {"this_calculation": ["G₀W₀@HSE06 quasiparticle energies with their ground state, 2 runs (18 atoms, 566 bands, 100 eV screening cutoff): 80 s (32 k-points) and 1.8 min (16 k-points) on 16 vCPUs.", "G₀W₀@r²SCAN quasiparticle energies with their ground state, 3 runs (18 atoms, 3 k-points): from 13 s (566 bands, 100 eV screening cutoff) to 49 s (1,111 bands, 165 eV screening cutoff) on 4 vCPUs (Intel Xeon), summing to 88 s.", "G₀W₀@r²SCAN quasiparticle energies with their ground state (18 atoms, 3 k-points, 2,119 bands, 260 eV screening cutoff): 39 s on 16 vCPUs (AMD EPYC).", "r²SCAN single point with band energies, 2 runs (18 atoms, 48 k-points): 18 s (bands at 10 k-points) and 19 s (bands at 1 k-point) on 4 vCPUs (Intel Xeon).", "r²SCAN+SOC single point with band energies (18 atoms, 48 k-points, with a search for the band edges over many further k-points): 38 s on 16 vCPUs (Intel Xeon).", "Together these used 79 vCPU-minutes."]}}